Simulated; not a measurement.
{"formula": "HgSnS", "space_group": "Cmcm", "property": "Seebeck coefficient against doping and temperature", "of": {"carriers": "electrons"}, "method": {"name": "Boltzmann equation at a constant relaxation time, on HSE06's bands with spin–orbit coupling, as our own script fitted them to its levels and r²SCAN's", "program": "The DFT code and BoltzTraP2 26.3.1", "known_error": "In our tests on five undoped semimetals at 300 K, it had the wrong sign in two, and missed the measured coefficients by 8 to 79 μV/K, while it gave another, Fe₂VAl, a false gap of about 1 eV. In later tests with the DFT code on ScAs and WSi₂, whose bands overlap by over 1 eV, it had the right signs, and missed their small coefficients by up to 7 μV/K. Our only test on a doped crystal whose bands overlap by over 0.1 eV in r²SCAN was Cu₃SbSe₄, which is really a semiconductor, and there it missed measured coefficients by up to 370 μV/K."}, "notes": ["BoltzTraP2 interpolated the bands from 697 k-points that symmetry leaves distinct, and misses further points near the edges by about 5 meV.", "Each mass is that of one parabolic band with as many electrons and the same conductivity or Seebeck coefficient. Those are of the electrons alone, and count the undoped crystal's own among them.", "The values without an axis are for grains of all orientations side by side.", "While one sign of carrier conducts, the coefficient depends on how the relaxation time changes with energy, and not on its length. The second set of values has scattering in proportion to the density of states, which in doped crystals missed measurements by more, nearly always falling short, and sometimes had the wrong sign. Among undoped semimetals it had the measured sign in CoSi, NbP, NbAs, TaAs and ScAs, but on r²SCAN's bands not in Fe₂VAl.", "Doping only moves the Fermi level in the static crystal's bands, which is crude at 10²¹ per cm³. Phonon drag and polarons are left out, and whether the crystal can be so doped or so heated isn't calculated."], "caution": "Some of these results are doubtful; see the notes after them.", "values": {"net_doping_per_cm3": [1e+18, 1e+19, 1e+20, 1e+21], "seebeck_coefficient_microvolt_per_K": {"300 K": [-16, -17, -21, -11], "600 K": [-18, -19, -27, -24], "900 K": [-16, -17, -26, -38]}, "seebeck_coefficient_with_scattering_by_density_of_states_microvolt_per_K": {"300 K": [29, 28, 12, -2], "600 K": [32, 32, 22, -5], "900 K": [23, 23, 20, -6]}, "seebeck_coefficient_by_axis_microvolt_per_K": {"a": {"300 K": [-39, -40, -41, -18], "600 K": [-60, -61, -65, -39], "900 K": [-76, -76, -80, -58]}, "b": {"300 K": [-66, -66, -62, -20], "600 K": [-98, -98, -95, -42], "900 K": [-117, -117, -114, -64]}, "c": {"300 K": [2, 2, -1, 5], "600 K": [13, 12, 7, 9], "900 K": [27, 26, 21, 9]}}, "conductivity_over_relaxation_time_1e18_per_ohm_m_s": {"300 K": [52, 52, 56, 100], "600 K": [55, 56, 59, 100], "900 K": [60, 60, 62, 100]}, "conductivity_over_relaxation_time_by_axis_1e18_per_ohm_m_s": {"a": {"300 K": [30, 31, 37, 98], "600 K": [32, 33, 38, 97], "900 K": [35, 36, 40, 97]}, "b": {"300 K": [23, 24, 31, 100], "600 K": [25, 26, 32, 100], "900 K": [29, 29, 35, 100]}, "c": {"300 K": [100, 100, 100, 99], "600 K": [110, 110, 110, 99], "900 K": [120, 120, 110, 100]}}, "undoped_seebeck_coefficient_microvolt_per_K": {"300 K": -16, "600 K": -18, "900 K": -16}, "undoped_seebeck_coefficient_with_scattering_by_density_of_states_microvolt_per_K": {"300 K": 30, "600 K": 32, "900 K": 23}, "undoped_seebeck_coefficient_by_axis_microvolt_per_K": {"a": {"300 K": -39, "600 K": -60, "900 K": -76}, "b": {"300 K": -66, "600 K": -98, "900 K": -117}, "c": {"300 K": 2, "600 K": 13, "900 K": 27}}, "undoped_conductivity_over_relaxation_time_1e18_per_ohm_m_s": {"300 K": 52, "600 K": 55, "900 K": 60}, "undoped_conductivity_over_relaxation_time_by_axis_1e18_per_ohm_m_s": {"a": {"300 K": 30, "600 K": 32, "900 K": 35}, "b": {"300 K": 23, "600 K": 25, "900 K": 29}, "c": {"300 K": 100, "600 K": 110, "900 K": 120}}, "undoped_carriers_of_each_sign_per_cm3": {"300 K": 1.2e+20, "600 K": 1.4e+20, "900 K": 1.8e+20}, "fermi_level_above_the_conduction_band_bottom_eV": {"300 K": [0.14, 0.14, 0.17, 0.43], "600 K": [0.13, 0.13, 0.16, 0.42], "900 K": [0.12, 0.12, 0.15, 0.41]}, "conductivity_mass_in_electron_masses": {"300 K": [0.21, 0.21, 0.22, 0.3], "600 K": [0.23, 0.23, 0.24, 0.3], "900 K": [0.25, 0.25, 0.25, 0.32]}, "seebeck_mass_in_electron_masses": {"300 K": [0.95, 0.95, 0.98, 0.57], "600 K": [0.89, 0.89, 0.89, 0.62], "900 K": [0.83, 0.83, 0.82, 0.67]}, "highest_power_factor_over_relaxation_time_1e10_W_per_m_K2_s": {"300 K": 3.4, "600 K": 7.7, "900 K": 14}, "doping_at_that_power_factor_per_cm3": {"300 K": 2e+20, "600 K": 4e+20, "900 K": 1e+21}, "seebeck_coefficient_at_that_power_factor_microvolt_per_K": {"300 K": -23, "600 K": -32, "900 K": -38}, "overlap_of_these_bands_eV": 0.49}, "structure": {"cell": {"a": 3.771, "b": 14.245, "c": 5.855}, "sites": [["Hg", "4a", 0, 0, 0], ["Sn", "4c", 0, 0.3249, 0.25], ["S", "4c", 0, 0.7001, 0.25]], "relaxed_in": "r²SCAN+rVV10", "starting_structure": "a calculated one from the Alexandria database"}, "ground_state": {"method": "r²SCAN+rVV10", "program": "dft", "energy_above_hull_meV_per_atom": 83, "magnetic_order": "none"}, "notes_on_the_results": {"notes": ["The bands are r²SCAN's, corrected by a fit to HSE06's own levels at 64 k-points. Near the edges the fit misses a point that is left out of it by about 11 meV, on average.", "The bands have an overlap of 0.49 eV, against an overlap of 0.49 eV in r²SCAN with spin–orbit coupling. A narrow gap or an overlap can change much with the method, and these results with it. HSE06 was made self-consistent on a thin k-mesh, which can widen a narrow gap by about 0.05 eV.", "Within 0.3 eV of their bottom, the conduction bands have minima at a point near k = (0.33, 1, 0) (2 valleys) and at a point near k = (0.5, 0.5, 0.13) (4 valleys, 0.07 eV higher). Here k is in the reciprocal axes of the conventional cell. Valleys with a barrier of under 15 meV between them count as one.", "If the real crystal has a gap, even HSE06 may leave it too narrow or closed, since the structure was relaxed without one, which can move the bonds that set it.", "The undoped crystal's own electrons and holes change the coefficient by 10 μV/K or more up to 10²⁰ per cm³ at 300 K, up to 10²¹ at 600 K and up to 10²¹ at 900 K, and the second set's often at heavier doping and lower temperature too. Those values hang on the overlap, and on giving electrons and holes the same relaxation time.", "The undoped values hang on the overlap, and the coefficient above all on the assumption that electrons and holes have the same relaxation time. At 300, 600 and 900 K the two sets disagree even in its sign, so the bands alone don't settle it.", "The highest power factor is sought among the dopings of 10¹⁷ to 10²¹ per cm³ that give the coefficient the carriers' own sign, and leave the Fermi level within 0.5 eV of the overlap. At 900 K it is still rising at one of those limits. At 300, 600 and 900 K its coefficient is under 100 μV/K in size, so the carriers' own conduction of heat would leave a poor thermoelectric."]}, "run_times": {"this_property": ["r²SCAN single point, 2 runs (6 atoms): 5 s (60 k-points) and 13 s (648 k-points) on 4 vCPUs (AMD EPYC).", "r²SCAN single point with band energies, 2 runs (6 atoms, 360 k-points): 8 s (bands at 235 k-points) and 14 s (bands at 794 k-points) on 16 vCPUs (AMD EPYC).", "r²SCAN single point with band energies, 2 runs (6 atoms, 360 k-points): 11 s (bands at 13 k-points) and 11 s (bands at 7 k-points) on 4 vCPUs (AMD EPYC).", "r²SCAN+SOC single point with band energies, 10 runs (6 atoms, 360 k-points): from 15 s (bands at 51 k-points) to 28 s (bands at 127 k-points) on 16 vCPUs (AMD EPYC), summing to 3.2 min.", "Gaussian-process model of a hybrid's correction to the bands, 4 runs: 1 to 2 s each on 4 vCPUs (AMD EPYC), summing to 6 s.", "HSE06+SOC single point with band energies, 3 runs (6 atoms, 36 k-points, light settings): from 54 s (bands at 16 k-points) to 61 s (bands at 20 k-points) on 16 vCPUs (AMD EPYC), summing to 2.9 min.", "BoltzTraP2, band interpolation and Boltzmann transport (6 atoms, 5 bands, 697 irreducible k-points): 23 s on 4 vCPUs (AMD EPYC).", "BoltzTraP2, band interpolation and search for valleys (6 atoms, 5 bands, 697 irreducible k-points): 20 s on 4 vCPUs (AMD EPYC).", "Together these used 1.8 vCPU-hours."]}}